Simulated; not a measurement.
{"material": "Fm-3m SrF₂(110) on Fm-3m Al(110)", "what": "A dielectric film's permittivity, and the inverse capacitance of its ideal interface, calculated in r²SCAN+rVV10", "check_against_measurements": "The interface capacitance from this method failed its check against measurements, so it is only an ideal, abrupt interface's and shouldn't be taken for a real device's. On six measured capacitors it did worse than guessing, being about 60 m²/F too low for two of amorphous Al₂O₃, for which sapphire stood in, and from 7 too low to 9 too high for the others. The permittivities were far better than guessing, but also missed the bars that were set beforehand: the static one through a few crystals with soft modes, and the electronic one narrowly.", "cell": {"method": "Both lattices are from r²SCAN+rVV10 in VASP, and the electrode is strained to fit the film. This is the pair's smallest fit, whose faces needn't be those that would grow. The learned potential PET-MAD, with D3's dispersion, relaxed 32 placings and chose the endings and how the two lie. r²SCAN+rVV10 in our DFT code then relaxed the stack to 0.01 eV/Å, within any symmetry that it nearly had, and with the electrode's last 3 Å held where that potential left it. The DFT runs have no spin. It wasn't searched for unstable modes, and nothing tests whether the two would react.", "film": {"bulk_lattice_lengths_A": [5.774, 5.774, 5.774], "atoms": 33, "thickness_between_outer_atoms_A": 20.7, "plane_at_the_interface_before_relaxing": "1 Sr and 2 F"}, "electrode": {"bulk_lattice_lengths_A": [3.978, 3.978, 3.978], "atoms": 14, "thickness_between_outer_atoms_A": 8.4, "plane_at_the_interface_before_relaxing": "2 Al", "strain_in_the_plane": "+2.6% and +2.6%"}, "shortest_distance_across": "1.87 Å, from the electrode's Al to the film's F"}, "definitions": "The permittivity is along the film's normal. For a film of thickness t, 1/C per area is t/(ε ε₀) plus this one interface's inverse capacitance, and a capacitor's other interface adds its own. t counts from where the film would begin if all its atoms had the density of its middle, and each Å by which that plane is moved into the film adds 11.29/ε m²/F. A negative value only means that the film acts thinner than t. The added oxide thickness is the same quantity in Å of SiO₂. The electrode's imperfect screening is included. A small part of that, the Fermi level's rise within its bands, was worked out from its levels outside the program. Here t counts from 1.23 Å above the electrode's highest atom. Our DFT code's own output counts t from the input's dielectric_boundary, midway between the two sides, and lacks that small part, so it prints another value.", "with_relaxed_ions": {"method": "r²SCAN+rVV10, on 7×5 k-points with 0.15 eV of Gaussian smearing. A charged sheet over the film draws in 3×10¹² holes per cm², and the values come from a straight line through the potential's change in the film. The ions relax in its field, at 0 K, with the film free along its normal and in shear but clamped in its plane. Constant forces cancel those that the first relaxation left. Electrons were tried first, with frozen ions, and gave no value.", "program": "Our DFT code (PAW, 500 eV)", "known_error": "The permittivity was a median of 4% from measurements at room temperature, on 39 crystals, but four of the five measured above 30 came out 18 to 110% too high. The inverse capacitance failed its check, and in trials on about 40 stacks a thicker film, a tighter relaxation or an electrode's finer k-mesh moved it by up to 0.8 m²/F, but for one that then fell into another structure.", "warnings": ["Some of these results are doubtful; see the notes after them."], "errors_from_the_lines_bend_and_any_leak_alone": {"permittivity": 0.09, "inverse_capacitance_m2_per_F": 0.3}, "static_permittivity": 6.42, "inverse_interface_capacitance_m2_per_F": -3.8, "added_oxide_thickness_A": -1.3, "notes_on_the_results": {"warnings": ["The gate stack's results may be inaccurate because the permittivity varies by 1.4% near the middle of the film. Use a thicker film of one material.", "Relaxing the ions changes the inverse capacitance by 5 m²/F. So large a step can come from a soft shift of the whole film, which depends on this cell's own bonding."]}}, "with_frozen_ions": {"method": "r²SCAN+rVV10, on 7×5 k-points with 0.15 eV of Gaussian smearing. A charged sheet over the film draws in 3×10¹² holes per cm², and the values come from a straight line through the potential's change in the film. The ions are frozen. Electrons were tried first, with frozen ions, and gave no value.", "program": "Our DFT code (PAW, 500 eV)", "known_error": "The permittivity was 5% too high on average, against 36 measured crystals. This inverse capacitance wasn't compared with measurements. A k-mesh twice as fine moved it by up to 0.3 m²/F on ten electrodes. VASP repeated it within 0.5 on five of the six stacks that had a value in both codes.", "errors_from_the_lines_bend_and_any_leak_alone": {"permittivity": 0.001, "inverse_capacitance_m2_per_F": 0.03}, "electronic_permittivity": 2.18, "inverse_interface_capacitance_m2_per_F": 1.3, "added_oxide_thickness_A": 0.5}, "bulk_crystal": {"method": "The dielectric response of the film's bulk crystal in r²SCAN+rVV10, along the film's normal, at 0 K and in a fixed cell", "program": "our DFT code", "known_error": "Against measurements, the electronic value was 5% too high on average (41 crystals). The static one was a median of 5% off (43), but up to 60% too high where a mode is soft, and over three times too high in rutile.", "pressure_at_this_lattice_GPa": -0.4, "static_permittivity": 6.49, "electronic_permittivity": 2.18}, "structure": {"about": "As relaxed above. The first 33 atoms are the film's.", "cell_in_the_plane_A": [[4.083, 0.0], [0.0, 5.774]], "symbols": "Sr F F Sr F F Sr F F Sr F F Sr F F Sr F F Sr F F Sr F F Sr F F Sr F F Sr F F Al Al Al Al Al Al Al Al Al Al Al Al Al Al", "positions_A": "4.09 6.02 36.82; 2.05 1.61 36.95; 2.05 4.66 36.95; 2.05 3.13 35.00; 0.01 4.57 34.91; 0.01 1.69 34.91; 4.09 0.25 32.87; 2.05 1.69 32.91; 2.05 4.58 32.91; 2.05 3.13 30.87; 0.01 4.57 30.86; 0.01 1.69 30.86; 0.01 0.25 28.82; 2.05 1.69 28.83; 2.05 4.58 28.83; 2.05 3.13 26.79; 0.01 4.57 26.79; 0.01 1.69 26.79; 0.01 0.25 24.76; 2.05 1.69 24.76; 2.05 4.58 24.76; 2.05 3.13 22.72; 0.01 4.57 22.72; 0.01 1.69 22.73; 0.01 0.25 20.69; 2.05 1.69 20.71; 2.05 4.57 20.67; 2.05 3.10 18.66; 4.09 4.58 18.57; 0.01 1.75 18.75; 0.01 0.27 16.65; 2.05 1.32 17.08; 2.05 4.32 16.23; 2.05 4.21 6.00; 0.01 5.65 7.26; 2.05 4.22 8.72; 0.01 5.65 10.11; 2.05 4.22 11.52; 0.01 5.60 13.03; 2.05 4.17 14.37; 2.05 1.32 6.00; 0.01 2.77 7.26; 2.05 1.33 8.72; 0.01 2.78 10.10; 2.05 1.33 11.44; 0.01 2.81 13.01; 2.05 1.35 14.05"}, "run_times": ["structure search with the learned potential PET-MAD and D3 (47 atoms): 108 s on 16 vCPUs (AMD EPYC).", "r²SCAN+rVV10 relaxation of the stack in our DFT code (47 atoms): 384 s on 16 vCPUs (Intel Xeon).", "r²SCAN+rVV10 gating of the stack with frozen ions in our DFT code, 2 runs (47 atoms): 127 to 162 s each on 16 vCPUs (AMD EPYC).", "r²SCAN+rVV10 gating of the stack with relaxed ions in our DFT code (47 atoms): 666 s on 16 vCPUs (AMD EPYC).", "r²SCAN+rVV10 dielectric response of the bulk crystal in our DFT code (3 atoms): 11 s on 16 vCPUs (AMD EPYC)."]}